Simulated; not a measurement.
{"formula": "K3Co2F7", "space_group": "C2", "property": "effective masses", "method": {"name": "r²SCAN+U without spin–orbit coupling or phonons, as the bare bands' conductivity masses, averaged over each edge's carriers at 300 K", "program": "The DFT code and BoltzTraP2 26.3.1"}, "notes": ["A carrier's mass is the harmonic mean over directions.", "The distance to the next band is the least at one k-point, among the states within 0.1 eV of the edge.", "The moments are held in their order, which a real crystal may have lost at 300 K. Another order, even of nearly the same energy, can halve or double a heavy mass.", "Values are capped at 50 mₑ. A heavier mass is only rough, and the interpolation's noise can make it far too light.", "These masses can depend strongly on the U, and with the same U two codes differed by a quarter in one of our tests. Real carriers in such a crystal may hop as small polarons, which are left out.", "The remaining notes are on the crystal's structure and ground state.", "In our tests on five chlorides and bromides, the gap in r²SCAN with a U was up to 1.5 eV too narrow. We have tested no fluoride, whose gap may be several eV too narrow.", "r²SCAN+U can choose the wrong magnetic order, or give one to a crystal that really has none.", "With a U, an order of the d orbitals can distort a crystal far more than it really does."], "caution": "Some of these results are doubtful; see the notes after them.", "structure": {"cell": {"a": 21.519, "b": 4.065, "c": 4.065, "beta": 100.87}, "sites": [["K", "2a", 0, 0, 0], ["K", "4c", 0.1844, 0.0068, 0.1819], ["Co", "4c", 0.0967, 0.5039, 0.5972], ["F", "2b", 0, 0.5075, 0.5], ["F", "4c", 0.0951, 0.0037, 0.5958], ["F", "4c", 0.0951, 0.5034, 0.096], ["F", "4c", 0.1923, 0.5004, 0.6957]], "relaxed_in": "r²SCAN+U (U = 2.3 eV on Co)", "starting_structure": "a calculated one from the Materials Project"}, "values": {"electron_mass_mₑ": "over 50", "electron_masses_by_direction_mₑ": {"along c": "over 50", "along b": "over 50", "normal to the bc plane": "over 50"}, "electron_density_of_states_mass_mₑ": 47, "effective_density_of_conduction_states_at_300_K_per_cm3": 8e+21, "distance_to_the_next_conduction_band_of_its_spin_eV": 0.0, "hole_mass_mₑ": 27, "hole_masses_by_direction_mₑ": {"along b": 17, "along c": 18, "normal to the bc plane": "over 50"}, "hole_density_of_states_mass_mₑ": 24, "effective_density_of_valence_states_at_300_K_per_cm3": 2.9e+21, "distance_to_the_next_valence_band_of_its_spin_eV": 0.0}, "ground_state": {"method": "r²SCAN+U", "program": "dft", "energy_above_hull_meV_per_atom": 0, "magnetic_order": "antiferromagnetic"}, "notes_on_the_results": {"notes": ["Electrons: 270 mₑ along c, 280 along b and 40000 normal to the bc plane, with a harmonic mean of 410. Their density-of-states mass, with all bands and valleys, is 46.6 mₑ. At the edge's own wavevector, the next band of its spin lies 0.01 eV higher. Among the states within 0.1 eV of the edge, that vertical distance falls to zero.", "Holes: 17.3 mₑ along b, 18.1 along c and 3800 normal to the bc plane, with a harmonic mean of 26.5. Their density-of-states mass, with all bands and valleys, is 23.8 mₑ. Two bands of one spin meet at the edge.", "The magnetic cell is twice as large as the crystal's primitive cell. That folds the bands, so the next band can be the same one, brought from another wavevector.", "The remaining notes are on the crystal's structure and ground state.", "The crystal's structure is within 0.1 Å of space group I4/mmm.", "The crystal's relaxation began in space group I4/mmm with 12 atoms in the primitive cell, and didn't keep that symmetry."], "on_the_method": {"known_error": "We have no test on magnets or on bands as narrow as its electrons' and holes', whose masses depend strongly on the functional and the U, and whose real carriers often hop as small polarons."}}, "run_times": {"this_property": ["r²SCAN+U single point with band energies, 4 runs (24 atoms, 120 k-points, spin-polarised): from 62 s (bands at 60 k-points) to 2.7 min (bands at 320 k-points) on 16 vCPUs (AMD EPYC), summing to 7.3 min.", "BoltzTraP2, band interpolation and Boltzmann transport (24 atoms, 12 bands, 94 irreducible k-points): 6 s on 4 vCPUs (AMD EPYC).", "Together these used 2.0 vCPU-hours."]}}